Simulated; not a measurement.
{"formula": "Na3Sc2SbSe6", "space_group": "C2/m", "property": "effective masses", "method": {"name": "r²SCAN without spin–orbit coupling or phonons, as the bare bands' conductivity masses, averaged over each edge's carriers at 300 K", "program": "The DFT code and BoltzTraP2 26.3.1", "known_error": "In our tests against HSE06 with spin–orbit coupling, r²SCAN's mean masses were 8% off for the electrons of 12 semiconductors and 13% off for the holes of nine, which were mostly too light."}, "notes": ["A carrier's mass is the harmonic mean over directions.", "The distance to the next band is the least at one k-point, among the states within 0.1 eV of the edge.", "Spin–orbit coupling on its heavy atoms can change the masses markedly.", "Coordinates of k are in the reciprocal axes of the conventional cell.", "The remaining notes are on the crystal's structure and ground state.", "The gap in r²SCAN is typically 20 to 30% too narrow, by our tests."], "values": {"electron_mass_mₑ": 1.6, "electron_masses_by_direction_mₑ": {"at 11° from [101]": 1.2, "at 14° from [10−1]": 1.8, "along b": 1.9}, "electron_density_of_states_mass_mₑ": 2.2, "effective_density_of_conduction_states_at_300_K_per_cm3": 8.3e+19, "conduction_bottom_at": "zone-boundary point k = (0, 1, 0)", "distance_to_the_next_conduction_band_eV": 0.05, "hole_mass_mₑ": 1.1, "hole_masses_by_direction_mₑ": {"along a": 0.65, "along b": 0.92, "normal to the ab plane": 5.5}, "hole_density_of_states_mass_mₑ": 4.1, "effective_density_of_valence_states_at_300_K_per_cm3": 2.1e+20, "valence_top_at": "near k = (0.22, 0.17, 0.19)", "distance_to_the_next_valence_band_eV": 0.56}, "structure": {"cell": {"a": 6.943, "b": 12.032, "c": 7.265, "beta": 108.65}, "sites": [["Na", "2a", 0, 0, 0], ["Na", "4g", 0, 0.3381, 0], ["Sc", "4h", 0, 0.1674, 0.5], ["Sb", "2d", 0, 0.5, 0.5], ["Se", "4i", 0.2283, 0, 0.7217], ["Se", "8j", 0.2472, 0.3272, 0.7225]], "relaxed_in": "r²SCAN", "starting_structure": "a calculated one from the Alexandria database"}, "ground_state": {"method": "r²SCAN", "program": "dft", "energy_above_hull_meV_per_atom": 12, "magnetic_order": "none"}, "run_times": {"this_property": ["r²SCAN single point with band energies, 6 runs (12 atoms, 36 k-points): from 7 s (bands at 63 k-points) to 44 s (bands at 320 k-points) on 16 vCPUs (Intel Xeon), summing to 2.5 min.", "r²SCAN single point with band energies (12 atoms, 36 k-points, bands at 1 k-point): 9 s on 4 vCPUs (Intel Xeon).", "BoltzTraP2, band interpolation and Boltzmann transport (12 atoms, 4 bands, 697 irreducible k-points): 27 s on 4 vCPUs (AMD EPYC).", "Together these used 42 vCPU-minutes."]}}